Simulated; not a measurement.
{"formula": "K3YAc2S6", "space_group": "C2/m", "property": "Bader charges", "method": {"name": "r²SCAN+rVV10, with Bader's analysis of the density", "program": "our DFT code", "known_error": "In our tests on over 100 crystals, our DFT code's and VASP's mean charges of an element differed by 0.01 e in the median, and by about 0.3 e at most, in perchlorates, where our DFT code's match a calculation with all the electrons."}, "notes": ["A Bader charge is not an oxidation state: in a salt it's usually smaller, and in an alloy it also counts how the atoms share the space.", "Our own script averages the atoms' charges, and gives any maximum of the density on a bond between two like atoms of a non-metal or metalloid to those atoms.", "The values leave out spin–orbit coupling.", "The remaining notes are on the crystal's structure and ground state.", "The gap in r²SCAN+rVV10 is typically 20 to 30% too narrow, by our tests."], "values": {"mean_charges_e": {"K": 0.81, "Y": 2.05, "Ac": 2.06, "S": -1.43}, "mean_basin_volumes_Å3": {"K": 21.6, "Y": 15.0, "Ac": 24.9, "S": 36.4}}, "structure": {"cell": {"a": 7.422, "b": 12.858, "c": 7.697, "beta": 108.8}, "sites": [["K", "2a", 0, 0, 0], ["K", "4g", 0, 0.333, 0], ["Y", "2d", 0, 0.5, 0.5], ["Ac", "4h", 0, 0.1666, 0.5], ["S", "4i", 0.2572, 0, 0.7121], ["S", "8j", 0.2281, 0.343, 0.7132]], "relaxed_in": "r²SCAN+rVV10", "starting_structure": "a calculated one from the Alexandria database"}, "ground_state": {"method": "r²SCAN+rVV10", "program": "our DFT code", "energy_above_hull_meV_per_atom": 16, "magnetic_order": "none"}, "run_times": {"this_property": ["Our DFT code, r²SCAN+rVV10 single point with Bader charges (12 atoms, 5×5×5 k-mesh): 15 s on 16 vCPUs (Intel Xeon)."]}}